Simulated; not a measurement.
{"formula": "C8H6N2S6", "space_group": "P2_1/c", "property": "orbital make-up of the electronic states", "method": {"name": "r²SCAN+rVV10, with Löwdin's projections of the states", "program": "our DFT code", "known_error": "In our tests on 61 crystals, our DFT code and VASP agreed within 0.05 eV on a centre and 1 point on a share nine times in ten, but another choice of orbitals often changes a share by 10 to 60% of itself, and typically moves a centre by 0.1 eV, or by 0.3 for an early metal's d and 0.7 for a metal's p."}, "notes": ["Our DFT code projects the states on free atoms' orbitals, made orthogonal by Löwdin's method, and our own script averages over energy, so counts and shares are approximate.", "A shell's centre is the mean energy of the middle 80% of its filled states, over all its element's atoms, and its marks are the means around their 10% and 90% points. Its count includes its share of the bonds, so a formally empty shell has one too.", "Energies are from the valence-band top, and states are counted down to −12 eV. A shell may have gaps between its marks, so its centre is a mean and needn't be a level. Weight in a distant band can pull a mark far out, and the centre too.", "The shares of the highest filled and the lowest empty state are means over any states that are degenerate with them. Those within 0.3 eV can differ, since a flatter band nearby can outweigh that state.", "The rest of the states lies in shells that aren't named, such as most elements' outer s, or in no orbital, as between the atoms."], "caution": "Some of these results are doubtful; see the notes after them.", "structure": {"cell": {"a": 3.989, "b": 9.927, "c": 14.789, "beta": 95.4}, "sites": [["C", "4e", 0.0181, 0.1851, 0.4629], ["C", "4e", 0.0478, 0.0398, 0.4653], ["C", "4e", 0.1404, 0.1183, 0.8698], ["C", "4e", 0.2609, 0.1455, 0.3285], ["H", "4e", 0.1175, 0.5804, 0.6367], ["H", "4e", 0.2571, 0.1002, 0.8075], ["H", "4e", 0.2801, 0.0682, 0.9272], ["N", "4e", 0.1402, 0.2375, 0.3864], ["S", "4e", 0.1388, 0.7218, 0.4587], ["S", "4e", 0.2195, 0.5194, 0.8691], ["S", "4e", 0.4268, 0.1767, 0.2332]], "relaxed_in": "r²SCAN+rVV10", "starting_structure": "a measured one from the Crystallography Open Database"}, "values": {"filled_shells": {"C 2p": {"electrons_per_atom": 2.6, "centre_eV": -5.83, "lower_mark_eV": -9.9, "upper_mark_eV": -2.8}, "H 1s": {"electrons_per_atom": 0.6, "centre_eV": -5.63, "lower_mark_eV": -8.7, "upper_mark_eV": -3.5}, "N 2p": {"electrons_per_atom": 3.0, "centre_eV": -6.53, "lower_mark_eV": -10.8, "upper_mark_eV": -1.3}, "S 3p": {"electrons_per_atom": 4.0, "centre_eV": -2.56, "lower_mark_eV": -6.4, "upper_mark_eV": -0.4}}, "shares_within_0.3_eV_of_the_valence_band_top_percent": {"S 3p": 86, "C 2p": 8, "N 2p": 3, "the rest": 3}, "shares_within_0.3_eV_of_the_conduction_band_bottom_percent": {"S 3p": 57, "C 2p": 39, "N 2p": 1, "the rest": 2}, "shares_of_the_highest_filled_state_percent": {"S 3p": 79, "C 2p": 18, "N 2p": 1, "the rest": 2}, "shares_of_the_lowest_empty_state_percent": {"S 3p": 59, "C 2p": 38, "N 2p": 1, "the rest": 2}}, "ground_state": {"method": "r²SCAN+rVV10", "program": "our DFT code", "energy_above_hull_meV_per_atom": 220, "magnetic_order": "none"}, "notes_on_the_results": {"notes": ["What a shell has below the lowest energy that is counted, as in the 2s bands of N, O and F, is left out, so its count can be short. That limit may run through a band here, so the marks and centres of N 2p may depend on it.", "The remaining notes are on the crystal's structure and ground state.", "In our tests on crystals of molecules, so narrow a gap in r²SCAN+rVV10 was typically 25 to 40% narrower than HSE06's, which may itself be too narrow."]}, "run_times": {"this_property": ["Our DFT code, r²SCAN+rVV10 single point with density of states (44 atoms, 72 k-points, 336-point k-mesh for the density of states): 1.9 min on 16 vCPUs (Intel Xeon)."]}}